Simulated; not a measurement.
{"formula": "RbYbO2", "space_group": "R-3m", "property": "relaxed structure and formation energy", "method": {"name": "r²SCAN", "program": "our DFT code", "known_error": "On oxides and halides in our tests, it missed measured formation enthalpies by 0.07 eV per atom and volumes by 1% on average."}, "notes": ["A learned potential took the relaxation's first steps, and DFT finished it. No distortion of lower symmetry was looked for, except any that an order of spins or orbitals brings, so the crystal may be unstable against one.", "The values with spin–orbit coupling rest on a further run, with no atom moved and the spins started along c. All the others leave it out. In our tests on six compounds, our DFT code and VASP differed by 0.01 eV per atom on average in the coupling's effect on the formation energy.", "The hull is built from a list of measured and predicted phases of these elements, in the same method. Most of those were relaxed by a learned potential and then loosely by DFT, which in a few left the potential's cell as it was.", "The formation energy is relative to bcc Rb, fcc Yb and O₂ molecules.", "r²SCAN binds trivalent Yb too weakly, by about 0.6 eV for each Yb atom beyond its usual error, and divalent YbCl₂ by 0.4, in our tests against measurement. It also puts Yb's filled 4f levels too high, which narrows the gap of a compound of divalent Yb or closes it.", "Beside the open 4f shell of trivalent Ce, Eu or Yb, the gap in r²SCAN usually opens at the 4f levels, and was 4 to 8 times too narrow in our tests on five oxides.", "With spin–orbit coupling a gap in r²SCAN is usually too narrow, so it needn't be nearer the real one than the gap without.", "r²SCAN can choose the wrong magnetic order, or give one to a crystal that really has none."], "caution": "Some of these results are doubtful; see the notes after them.", "values": {"formation_energy_eV_per_atom": -2.71, "energy_above_hull_meV_per_atom": 0, "cohesive_energy_eV_per_atom": 4.82, "band_gap_eV": 0.62, "gap_is_direct": false, "least_direct_gap_eV": 0.89, "density_g_per_cm3": 7.35, "volume_Å3_per_atom": 16.42, "magnetic_order": "ferromagnetic", "kind_of_order_is_decided_in_this_method": false, "net_moment_μB_per_formula_unit": 1.0, "formation_energy_with_spin_orbit_eV_per_atom": -2.739, "band_gap_with_spin_orbit_eV": 0.39, "dimensions_of_bonding": 3, "is_polar": false, "nearest_neighbours_Å": {"Yb–O": 2.27, "Rb–O": 2.89}, "neighbours": {"Rb": "6 O at 2.89 Å", "Yb": "6 O at 2.27 Å [YbO₆ octahedron, angles 82 to 98°]", "O": "3 Yb at 2.27 Å and 3 Rb at 2.89 Å"}, "shortest_distances_of_other_pairs_Å": {"Rb–Rb": 3.43, "Yb–Yb": 3.43, "Rb–Yb": 3.79}, "lowest_mixture_of_other_formulas": [{"formula": "Rb3YbO3", "space_group": "P2_1/c", "share_of_atoms": 0.583, "formation_energy_eV_per_atom": -1.968, "structure_is_by_analogy": true}, {"formula": "Yb2O3", "space_group": "Ia-3", "share_of_atoms": 0.417, "formation_energy_eV_per_atom": -3.469, "structure_is_from": "the Materials Project"}], "energy_above_that_mixture_meV_per_atom": -116}, "measured": ["Measured at an unlisted temperature: a = 3.410 Å and c = 19.240 Å (Seeger and Hoppe, Zeitschrift für anorganische und allgemeine Chemie 365, 22, 1969; COD 1528052). The relaxed volume is 1.6% larger. In the measured cell, the relaxed fractional coordinates put every atom within 0.03 Å of its measured place.", "Measured: density 7.4 g/cm³.", "Measured: volume 16.15 Å³/atom (diffraction)."], "structure": {"cell": {"a": 3.426, "c": 19.375}, "sites": [["Rb", "3a", 0, 0, 0], ["Yb", "3b", 0, 0, 0.5], ["O", "6c", 0, 0, 0.2244]], "relaxed_in": "r²SCAN", "before_relaxation": {"source": "a measured one from the Crystallography Open Database", "space_group": "R-3m", "cell": {"a": 3.41, "c": 19.24}, "sites": [["Rb", "3a", 0, 0, 0], ["Yb", "3b", 0, 0, 0.5], ["O", "6c", 0, 0, 0.223]]}}, "notes_on_the_results": {"notes": ["The lowest orders that were compared lie within 1 meV per magnetic atom of each other, so in this method the crystal would order only below about 10 K, if at all, unless other pairs of spins couple more strongly.", "Through its 6 O, Yb shares edges with 6 Yb. That count leaves out Rb.", "Learned potentials relaxed some other structures of this formula and put them higher, and DFT didn't calculate them. The nearest is in space group I4_1/amd, and is estimated to lie about 355 meV per atom higher.", "The relaxed crystal is itself among the listed phases, one from the Materials Project, and the Materials Project or the COD lists a sample in its space group.", "The magnetic order is undecided, since the lowest states are too close to rank with confidence.", "The band gap is indirect, from Γ to a point near k = (0.32, 0.36, 0.5). Both edges of the gap belong to the minority spin. The least direct gap within one spin lies at the zone-boundary point k = (0, 0, 1.5). Here k is in the reciprocal axes of the conventional cell."]}, "run_times": {"relaxation_and_ground_state": ["Our DFT code, r²SCAN single point, 15 runs: from 2 s (4 atoms, 338 k-points, light settings) to 39 s (8 atoms, 289 k-points, spin-polarised) on 4 vCPUs (AMD EPYC), summing to 3.6 min.", "Our DFT code, r²SCAN single point, 3 runs (16 atoms, spin-polarised, light settings): from 16 s (108 k-points) to 32 s (400 k-points) on 16 vCPUs (AMD EPYC), summing to 64 s.", "Our DFT code, r²SCAN relaxation (4 atoms, 256 k-points, spin-polarised, 7 steps): 39 s on 4 vCPUs (AMD EPYC).", "Our DFT code, r²SCAN single point with band energies, 3 runs (4 atoms, spin-polarised): from 25 s (578 k-points, bands at 19 k-points) to 33 s (256 k-points, bands at 12 k-points) on 4 vCPUs, summing to 87 s.", "Our DFT code, r²SCAN+SOC single point with band energies, 2 runs (4 atoms, 256 k-points): 40 s (bands at 12 k-points) and 82 s (with a search for the band edges over many further k-points) on 4 vCPUs (AMD EPYC).", "Together these used 48 vCPU-minutes."]}}